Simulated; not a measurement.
{"formula": "Fe2TiO4", "space_group": "C2/c", "property": "a calculation that gave no result", "of": {"calculation": "magnetocrystalline anisotropy", "settings": {"functional": "r2SCAN", "self-consistent": false}}, "method": {"name": "magnetocrystalline anisotropy, for the crystal as relaxed in r²SCAN+U (U = 2.5 eV on Fe and 1.4 eV on Ti)", "program": "dft"}, "notes": ["The remaining notes are on the crystal's structure and ground state.", "In our tests on oxides, the gap in r²SCAN with a U missed measured ones by 0.5 eV on average, and was about as often too wide as too narrow.", "r²SCAN+U can choose the wrong magnetic order, or give one to a crystal that really has none."], "caution": "The crystal's structure or ground state is in some doubt; see the notes after the results.", "structure": {"cell": {"a": 10.361, "b": 6.146, "c": 10.282, "beta": 106.91}, "sites": [["Fe", "4a", 0, 0, 0], ["Fe", "4c", 0.25, 0.25, 0], ["Fe", "8f", 0.1842, 0.2514, 0.3078], ["Ti", "4b", 0, 0.5, 0], ["Ti", "4e", 0, 0.7635, 0.25], ["O", "8f", 0.1083, 0.2592, 0.1032], ["O", "8f", 0.1094, 0.4828, 0.8736], ["O", "8f", 0.1114, 0.2752, 0.6215], ["O", "8f", 0.1178, 0.0326, 0.8598]], "relaxed_in": "r²SCAN+U (U = 2.5 eV on Fe and 1.4 eV on Ti)", "starting_structure": "a calculated one from the Materials Project"}, "ground_state": {"method": "r²SCAN+U", "program": "dft", "energy_above_hull_meV_per_atom": 9, "magnetic_order": "ferrimagnetic"}, "notes_on_the_results": {"notes": ["The anisotropy is not settled, since the spins' response to spin–orbit coupling comes out unstable. An unstable response may be the method's fault, or the calculated collinear order may be no minimum.", "The remaining notes are on the crystal's structure and ground state.", "The lowest calculated mixture of competing phases rests on the fitted energy of Fe, with which that metal's compounds are usually off by 0.1 eV for each of its atoms, and seldom by over 0.3. Alloys and other metal-rich compounds of Fe are left out in r²SCAN+U, and one of them might lower the mixture."]}, "run_times": {"this_calculation": ["r²SCAN single point with force-theorem magnetic anisotropy, stopped by an error, 3 runs (28 atoms, 36 k-points, spin-polarised): 64 s to 2.2 min each on 16 vCPUs (AMD EPYC), summing to 4.4 min."]}}